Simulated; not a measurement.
{"formula": "CaAgInF6", "space_group": "P4_2nm", "property": "Seebeck coefficient against doping and temperature", "of": {"carriers": "holes"}, "method": {"name": "Boltzmann equation at a constant relaxation time, on r²SCAN's bands with spin–orbit coupling", "program": "The DFT code and BoltzTraP2 26.3.1", "known_error": "In our only tests with gaps over 1 eV in r²SCAN, on three oxides and TiCoSb, whose gaps reach 2.2 eV, it fell short of all 14 measured coefficients, typically by a third. Our checks add no k-points between the lines that a note describes, so a value can occasionally be off by several times what they show, above all where many bands cross near an edge, as in a supercell."}, "notes": ["Each mass is that of one parabolic band with as many holes and the same conductivity or Seebeck coefficient.", "While one sign of carrier conducts, the coefficient depends on how the relaxation time changes with energy, and not on its length. The second set of values has scattering in proportion to the density of states, which in doped crystals missed measurements by more, nearly always falling short, and sometimes had the wrong sign.", "Doping only moves the Fermi level in the static crystal's bands, which is crude at 10²¹ per cm³. Phonon drag and polarons are left out, and whether the crystal can be so doped or so heated isn't calculated.", "The remaining notes are on the crystal's structure and ground state.", "r²SCAN puts Cu's and Ag's filled d levels too high, so such a compound's gap is typically 1 to 2 eV too narrow, and can close."], "caution": "Some of these results are doubtful; see the notes after them.", "values": {"net_doping_per_cm3": [1e+18, 1e+19, 1e+20, 1e+21], "seebeck_coefficient_microvolt_per_K": {"300 K": [811, 612, 414, 210], "600 K": [824, 625, 426, 222], "900 K": [829, 630, 431, 228]}, "seebeck_coefficient_with_scattering_by_density_of_states_microvolt_per_K": {"300 K": [836, 637, 438, 233], "600 K": [835, 637, 438, 233], "900 K": [836, 637, 438, 234]}, "seebeck_coefficient_by_axis_microvolt_per_K": {"a": {"300 K": [811, 612, 414, 210], "600 K": [824, 625, 426, 222], "900 K": [829, 630, 431, 228]}, "c": {"300 K": [751, 553, 354, 151], "600 K": [799, 601, 402, 203], "900 K": [833, 635, 436, 238]}}, "conductivity_over_relaxation_time_1e18_per_ohm_m_s": {"300 K": [0.005, 0.05, 0.49, 4.8], "600 K": [0.0039, 0.039, 0.39, 3.7], "900 K": [0.0029, 0.029, 0.29, 2.8]}, "conductivity_over_relaxation_time_by_axis_1e18_per_ohm_m_s": {"a": {"300 K": [0.0074, 0.074, 0.74, 7.3], "600 K": [0.0058, 0.058, 0.58, 5.6], "900 K": [0.0044, 0.044, 0.43, 4.1]}, "c": {"300 K": [2.3e-05, 0.00023, 0.0022, 0.019], "600 K": [1.2e-05, 0.00012, 0.0012, 0.011], "900 K": [8.9e-06, 8.9e-05, 0.00088, 0.0082]}}, "fermi_level_below_the_valence_band_top_eV": {"300 K": [-0.2, -0.14, -0.08, -0.02], "600 K": [-0.43, -0.31, -0.19, -0.07], "900 K": [-0.67, -0.49, -0.32, -0.13]}, "conductivity_mass_in_electron_masses": {"300 K": [5.7, 5.7, 5.7, 5.8], "600 K": [7.3, 7.3, 7.3, 7.6], "900 K": [9.7, 9.7, 9.7, 10]}, "seebeck_mass_in_electron_masses": {"300 K": [12, 12, 12, 10], "600 K": [6.4, 6.4, 6.4, 5.8], "900 K": [4.5, 4.5, 4.4, 4.1]}, "highest_power_factor_over_relaxation_time_1e10_W_per_m_K2_s": {"300 K": 21, "600 K": 18, "900 K": 14}, "doping_at_that_power_factor_per_cm3": {"300 K": 1e+21, "600 K": 1e+21, "900 K": 1e+21}, "seebeck_coefficient_at_that_power_factor_microvolt_per_K": {"300 K": 210, "600 K": 222, "900 K": 228}, "gap_of_these_bands_eV": 2.44}, "structure": {"cell": {"a": 5.205, "c": 10.516}, "sites": [["Ag", "2a", 0, 0, 0], ["Ca", "2a", 0, 0, 0.3303], ["In", "2a", 0, 0, 0.6659], ["F", "4c", 0.1777, 0.1777, 0.51], ["F", "4c", 0.1974, 0.1974, 0.8078], ["F", "4c", 0.2182, 0.2182, 0.179]], "relaxed_in": "r²SCAN", "starting_structure": "a calculated one from the Alexandria database"}, "ground_state": {"method": "r²SCAN", "program": "dft", "energy_above_hull_meV_per_atom": 37, "magnetic_order": "none"}, "notes_on_the_results": {"notes": ["The holes are so heavy that they may hop rather than move in bands, which the calculation assumes.", "The bands have a gap of 2.44 eV, against a gap of 2.50 eV without spin–orbit coupling.", "Within 0.3 eV of their top, the valence bands have maxima at R (one valley), at R (2 valleys), at Γ (one valley, 0.29 eV lower) and at M (one valley, 0.30 eV lower). Valleys with a barrier of under 15 meV between them count as one. Where two bands cross, the interpolation can make the crossing look like a valley.", "The sums count the calculated bands' states within 1.2 eV of the band edges, with BoltzTraP2's limit on the Fermi function's argument (fd._FD_XMAX) set to 60. For the second set, our script finds the mean squared velocity at each energy in bins of 0.005 meV, on up to eight randomly shifted k-meshes.", "BoltzTraP2 interpolated the bands from 405 k-points that symmetry leaves distinct, and misses further points near the edges by about 1 meV. The crystal's lattice planes lie up to 10.5 Å apart, so each k-point near a band edge was put on a line of 16 across the zone, at right angles to those planes. As a check, the sums were repeated with lines of half as many, and with a Fourier series that is smoother from one line to the next, each time with other random shifts. That changes the given tables of Seebeck coefficients and conductivities by 4% or less, with a coefficient's size taken as at least 86 μV/K and at most 500.", "The values without an axis are for grains of all orientations side by side. It can conduct under 5% as well along c as it does at best, so the coefficient there is of little use.", "The highest power factor is sought among the dopings of 10¹⁷ to 10²¹ per cm³ that give the coefficient the carriers' own sign, and leave the Fermi level within 0.5 eV of the gap. At 300, 600 and 900 K it is still rising at one of those limits."]}, "run_times": {"this_property": ["r²SCAN+SOC single point with band energies, 3 runs (18 atoms, 36 k-points): from 29 s (bands at 16 k-points) to 97 s (bands at 107 k-points) on 16 vCPUs (Intel Xeon), summing to 2.6 min.", "r²SCAN+SOC single point with band energies, 2 runs (18 atoms, 36 k-points, bands at 152 k-points): 2.4 to 2.5 min each on 16 vCPUs (Intel Xeon).", "BoltzTraP2, band interpolation and Boltzmann transport, 3 runs (18 atoms, 22 bands): from 30 s to 30 s (both of those: 405 irreducible k-points) on 4 vCPUs (AMD EPYC), summing to 90 s.", "BoltzTraP2, band interpolation and search for valleys (18 atoms, 22 bands, 107 irreducible k-points): 3 s on 4 vCPUs (AMD EPYC).", "Together these used 2.1 vCPU-hours."]}}